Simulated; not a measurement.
{"formula": "Zr6CON2", "space_group": "R3", "property": "electric field gradients and quadrupole couplings", "method": {"name": "r²SCAN", "program": "dft", "known_error": "In our tests on 74 crystals, 83 quadrupole couplings of various elements lay typically 10% from the measured ones, and within 25% four times in five, though small ones can be far off."}, "notes": ["The gradients are for atoms at rest. Vzz is the tensor's principal value of largest size. A coupling is the size of eQVzz/h, for the isotope's tabulated quadrupole moment Q (Stone, IAEA, INDC(NDS)-0833, 2021). A site's number counts its element's sites in the structure's order.", "At Zr1, Zr2, C and O, a coarser mesh of k-points may change the gradient by up to a quarter, or by 0.04 × 10²¹ V/m² where it is small."], "caution": "Some of these results are doubtful; see the notes after them.", "values": {"sites": {"Zr1": {"Vzz_1e21_V_per_m2": 5.54, "asymmetry": 0.79, "isotope": "91Zr", "quadrupole_coupling_size_MHz": 23.6, "highest_NQR_line_MHz": 6.45}, "Zr2": {"Vzz_1e21_V_per_m2": 9.21, "asymmetry": 0.85, "isotope": "91Zr", "quadrupole_coupling_size_MHz": 39.2, "highest_NQR_line_MHz": 10.6}, "C": {"Vzz_1e21_V_per_m2": -0.06, "asymmetry": 0.0}, "O": {"Vzz_1e21_V_per_m2": -1.22, "asymmetry": 0.0, "isotope": "17O", "quadrupole_coupling_size_MHz": 0.754, "highest_NQR_line_MHz": 0.226}, "N1": {"Vzz_1e21_V_per_m2": -0.42, "asymmetry": 0.0, "Vzz_axis": "along c", "isotope": "14N", "quadrupole_coupling_size_MHz": 0.209, "highest_NQR_line_MHz": 0.157}, "N2": {"Vzz_1e21_V_per_m2": -0.63, "asymmetry": 0.0, "Vzz_axis": "along c", "isotope": "14N", "quadrupole_coupling_size_MHz": 0.309, "highest_NQR_line_MHz": 0.232}}}, "structure": {"cell": {"a": 5.674, "c": 15.788}, "sites": [["Zr", "9b", 0.0035, 0.3266, 0], ["Zr", "9b", 0.0039, 0.6754, 0.4977], ["C", "3a", 0, 0, 0.088], ["O", "3a", 0, 0, 0.5868], ["N", "3a", 0, 0, 0.4116], ["N", "3a", 0, 0, 0.9106]], "relaxed_in": "r²SCAN", "starting_structure": "a calculated one from the Alexandria database"}, "ground_state": {"method": "r²SCAN", "program": "dft", "energy_above_hull_meV_per_atom": 70, "magnetic_order": "none"}, "notes_on_the_results": {"notes": ["By Löwdin's projections, N1's p orbital along the axis of Vzz holds 1.40 electrons, and the two across it 1.39 each on average; N2's p orbital along the axis of Vzz holds 1.40 electrons, and the two across it 1.40 each on average. These counts move charge from anions to cations, so they compare only between sites with like neighbours, and to about 0.03 electron. In our tests an imbalance of under 0.2 electron followed the gradient poorly.", "Where the asymmetry is near 1, Vzz's sign and axis say little."]}, "run_times": {"this_property": ["r²SCAN single point with electric field gradients, 2 runs (10 atoms): 14 s (11×11×11 k-mesh) and 26 s (2,700 k-points) on 16 vCPUs (AMD EPYC).", "r²SCAN single point (10 atoms, 9×9×9 k-mesh): 14 s on 16 vCPUs (AMD EPYC).", "Together these used 14 vCPU-minutes."]}}